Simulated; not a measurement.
{"formula": "Ba5P", "space_group": "C2/m", "property": "plasma frequency and Fermi velocity", "method": {"name": "r²SCAN", "program": "The DFT code and BoltzTraP2 26.3.1", "known_error": "In our tests on 28 metals, its plasma frequencies missed the measured ones by 13% in the median and were mostly too high, most of all in the magnets Fe and FeSn, at 1.7 and 2.6 times the measured."}, "notes": ["BoltzTraP2 interpolated the bands from 764 irreducible k-points. The sums over the Fermi surface are at 300 K, without spin–orbit coupling. The plasma frequency is Drude's, unscreened. All electrons are taken to have one mean free path λ, which isn't calculated. Correlations that make electrons heavier are left out.", "These are the figures of the magnetic order that is given, and can change much with that order."], "caution": "The crystal's structure or ground state is in some doubt; see the notes after the results.", "values": {"plasma_frequency_eV": 1.46, "rms_fermi_velocity_1e5_m_per_s": 2.49, "resistivity_times_mean_free_path_1e-16_ohm_m2": 62.2, "lowest_plasma_frequency_eV": 1.0, "highest_plasma_frequency_eV": 1.86, "resistivity_times_mean_free_path_along_best_axis_1e-16_ohm_m2": 39.2, "resistivity_times_mean_free_path_along_worst_axis_1e-16_ohm_m2": 118}, "structure": {"cell": {"a": 15.724, "b": 4.178, "c": 11.336, "beta": 121.33}, "sites": [["Ba", "2a", 0, 0, 0], ["Ba", "4i", 0.3389, 0, 0.2488], ["Ba", "4i", 0.3933, 0, 0.6044], ["P", "2c", 0, 0, 0.5]], "relaxed_in": "r²SCAN", "starting_structure": "a calculated one from the Alexandria database"}, "ground_state": {"method": "r²SCAN", "program": "dft", "energy_above_hull_meV_per_atom": 73, "magnetic_order": "antiferromagnetic"}, "notes_on_the_results": {"notes": ["The plasma frequency is 1.86 eV along b, 1.38 along c and 1.00 normal to the bc plane, with a root mean square of 1.46. On their own k-mesh, these sums have 0.70 states per eV and atom at the Fermi level.", "The resistivity times λ is 39.2 × 10⁻¹⁶ Ω m² along b, 70.1 along c and 118 normal to the bc plane, with a harmonic mean of 62.2.", "The remaining notes are on the crystal's structure and ground state.", "Only some starts reach its moments, and DFT often gives such a metal moments that the real one lacks, so this one's may not be real.", "Against the structure on which the magnetic orders were first compared, the lowest one's relaxation strains the crystal by up to 1.9% and shifts atoms by up to 0.05 Å."]}, "run_times": {"this_property": ["r²SCAN single point with band energies, 7 runs (12 atoms, 150 k-points, spin-polarised): from 59 s (bands at 320 k-points) to 3.9 min (bands at 764 k-points) on 16 vCPUs, summing to 17 min.", "BoltzTraP2, band interpolation and Boltzmann transport, 4 runs (12 atoms, 16 bands): from 3 s (43 irreducible k-points) to 5 s (764 irreducible k-points) on 4 vCPUs (AMD EPYC), summing to 14 s.", "Together these used 4.5 vCPU-hours."]}}